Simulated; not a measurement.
{"formula": "LaPd3Si", "space_group": "P4mm", "property": "orbital make-up of the electronic states", "method": {"name": "r²SCAN, with Löwdin's projections of the states", "program": "our DFT code", "known_error": "In our tests on 61 crystals, our DFT code and VASP agreed within 0.05 eV on a centre and 1 point on a share nine times in ten, but another choice of orbitals often changes a share by 10 to 60% of itself, and typically moves a centre by 0.1 eV, or by 0.3 for an early metal's d and 0.7 for a metal's p."}, "notes": ["Our DFT code projects the states on free atoms' orbitals, made orthogonal by Löwdin's method, and our own script averages over energy, so counts and shares are approximate.", "A shell's centre is the mean energy of the middle 80% of its filled states, over all its element's atoms, and its marks are the means around their 10% and 90% points. Its count includes its share of the bonds, so a formally empty shell has one too.", "Energies are from the Fermi level, and states are counted down to −12 eV, or −17 for La 5d and Si 3p. A shell may have gaps between its marks, so its centre is a mean and needn't be a level. Weight in a distant band can pull a mark far out, and the centre too.", "Densities of states are of both spins, and are converged to about 5%, except beside narrow peaks and in dips. Those at the Fermi level are averaged over about 0.1 eV, so beside a steep edge they take in its tail.", "The rest of the states lies in shells that aren't named, such as most elements' outer s, or in no orbital, as between the atoms. Most metals' empty p shells aren't projected on, so their neighbours' counts and shares take in part of that weight.", "The d shell of La is wide enough to take in part of the neighbours' states, so its weight in the filled states and at the Fermi level can be too high.", "The f shell of La is empty in the free atom, so its count is mixed in from other states, and its weight in the filled states and at the Fermi level depends much on the projection."], "structure": {"cell": {"a": 4.207, "c": 5.318}, "sites": [["La", "1a", 0, 0, 0], ["Pd", "1b", 0.5, 0.5, 0.1469], ["Pd", "2c", 0.5, 0, 0.4909], ["Si", "1b", 0.5, 0.5, 0.7044]], "relaxed_in": "r²SCAN", "starting_structure": "a calculated one, made by putting other elements into a structure from the Materials Project or the Crystallography Open Database and relaxing it with the learned potential PET-OMat"}, "values": {"filled_shells": {"La 5d": {"electrons_per_atom": 1.9, "centre_eV": -2.95, "lower_mark_eV": -6.0, "upper_mark_eV": -0.4}, "La 4f": {"electrons_per_atom": 0.2, "centre_eV": -2.41, "lower_mark_eV": -4.7, "upper_mark_eV": -0.3}, "Pd 4d": {"electrons_per_atom": 9.3, "centre_eV": -3.53, "lower_mark_eV": -5.2, "upper_mark_eV": -2.1}, "Si 3p": {"electrons_per_atom": 2.8, "centre_eV": -3.71, "lower_mark_eV": -5.8, "upper_mark_eV": -0.7}}, "states_at_the_fermi_level_per_eV_per_atom": 0.55, "mean_states_per_eV_per_atom_in_ranges_from_the_fermi_level": {"−1.5 to 0 eV": 0.38, "−0.3 to 0 eV": 0.55, "0 to 0.3 eV": 0.59, "0 to 1.5 eV": 0.63}, "shares_at_the_fermi_level_percent": {"Pd 4d": 30, "La 5d": 26, "Si 3p": 20, "La 4f": 3, "the rest": 21}, "states_at_the_fermi_level_per_eV_per_atom_of_its_element": {"La 5d": 0.7, "La 4f": 0.086, "Pd 4d": 0.28, "Si 3p": 0.55}}, "ground_state": {"method": "r²SCAN", "program": "our DFT code", "energy_above_hull_meV_per_atom": 0, "magnetic_order": "none"}, "notes_on_the_results": {"notes": ["Within 1.5 eV of the Fermi level the density of states, per eV and atom and averaged over about 0.1 eV, is highest (0.75) at +1.40 eV. Within 1.5 eV of the Fermi level it is lowest (0.16) at −0.60 eV."]}, "run_times": {"this_property": ["Our DFT code, r²SCAN single point with density of states (5 atoms, 567 k-points, 3,328-point k-mesh for the density of states): 40 s on 4 vCPUs (AMD EPYC)."]}}